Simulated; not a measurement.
{"reaction": "Co(triaz)2 → Co(triaz) + triaz", "what": "Loss of triaz from bis(1,3-diisopropyltriazenido)cobalt as a radical, in the gas", "ligands": {"triaz": "1,3-diisopropyltriazenido"}, "about": "Each species is calculated as one uncharged molecule in vacuum, in its lowest form found, whatever its form in a real solid, liquid or vapour. Molecules are chosen to fill series, and some have never been made.", "series": ["Loss of triaz from M(triaz)2 as a radical, in the gas", "Loss of X from CoX2 as a radical, in the gas"], "method": {"program": "The DFT code, in Gaussian basis sets, with all electrons and scalar relativity (X2C).", "structures": "Shapes, conformers and spins were searched with the learned potential OrbMol-v2. The lowest few of each spin were then relaxed in PBE0-D3(BJ), which also gave the harmonic vibrations. That used x2c-TZVPPall on C and H, and the energies' basis on other atoms.", "energies": "Single points on those structures, each with a search for lower electronic states, in x2c-TZVPPall (quadruple zeta from K on) with added diffuse functions, and with no counterpoise correction. Open shells are unrestricted, and so is a singlet where that lowers it. Each species has the spin that is lowest in ωB97M-V, which is the main method. ωB97M(2) is a double hybrid. Its second-order term can fail badly for a partly filled d shell, above all in the first row.", "thermal_terms": "An ideal gas at 1 bar, of rigid rotors with PBE0-D3(BJ)'s unscaled harmonic vibrations. The entropy of modes under about 100 cm⁻¹ is damped by Grimme's formula. Only one conformer counts, so entropies and free energies of floppy molecules are rough. All the methods share these terms, and the spin–orbit shift.", "charges_and_bond_orders": "Intrinsic charges and spin populations come from the DFT code's own form of intrinsic atomic orbitals, and bond orders are Wiberg–Mayer indices in similar orbitals.", "spin_orbit_coupling": "Only degenerate radicals' first-order lowering is counted, from their PBE0 orbitals, or for a free atom from the DFT code's built-in PBE atom."}, "check_against_measurements": "This reaction counts as unchecked, as the check had too few cases like it. On 30 measured transition metals' bond enthalpies (nearly all to F, Cl or methyl, and none of them to Zr or Hf), ωB97M-V is off by a mean of 18 kJ/mol (4.8%), and passes the marks that were set beforehand.", "check_of_the_search": "Of 139 random reactions that were searched again, with 2.5 times the effort and other random starts, 0 of 263 species and 2 of 32 saddles came out over 4 kJ/mol lower. The largest fall in a barrier was 41 kJ/mol (13%). The reaction enthalpies moved by a mean of 0.1 kJ/mol (0.04%). That leaves out 1 whose repeat hadn't ended.", "doubts": ["Some of these results are doubtful; see the notes after them."], "products_less_reactants": {"enthalpy_at_298_K_kJ_per_mol": {"ωB97M-V": 383.5, "PBE0-D3(BJ)": 367.2, "r²SCAN-D4": 350.4, "ωB97M(2)": 372.4}, "agreement": "The 4 values agree on its sign. They span 33 kJ/mol, or 9% of ωB97M-V's.", "its_parts_kJ_per_mol": {"ωB97M-V electronic energy": 391.5, "spin–orbit shift": 0.0, "PBE0-D3(BJ) zero-point energy": -6.5, "heating to 298 K": -1.5}, "PBE0-D3(BJ)_entropy_at_298_K_J_per_mol_K": 195, "ωB97M-V_Gibbs_energy_at_1_bar_kJ_per_mol": {"298 K": 325, "500 K": 282, "700 K": 239}, "D3(BJ)_dispersion's_part_of_PBE0's_value_kJ_per_mol": 20.4}, "the_broken_bond_in_PBE0-D3(BJ)": {"ligand": "triaz", "binds": "by 2 of its 2 possible donor atoms", "distances_Å": {"Co–N": [2.014, 2.015]}, "sum_of_those_bonds'_orders": 0.73, "ligand's_intrinsic_charge_e": -0.56, "ligand's_Bader_charge_e": -0.61, "electronic_energy_to_part_the_unrelaxed_fragments_kJ_per_mol": 412, "their_relaxation_afterwards_kJ_per_mol": {"the rest": -2, "the ligand": -34}}, "ceilings_on_the_rate": {"method": "A rough ceiling, as no path was searched: the equilibrium constant, times the rate at which the two products would rejoin if every collision of hard spheres 5 Å across did so, and at most kT/h. A barrier to rejoining, a change of spin or the need to line up makes the real rate lower, perhaps by powers of ten. It's the forward rate alone, in the high-pressure limit, so a small molecule at a reactor's pressure can be far slower, and a surface far faster. The rates aren't checked against measurements, and an error of 10 kJ/mol changes one 8-fold at 300 °C. The methods share their entropies, whose error can be tenfold too, and isn't in the spread.", "200 °C": {"log10_of_the_rate_per_s": {"ωB97M-V": -22.1, "PBE0-D3(BJ)": -20.3, "r²SCAN-D4": -18.5, "ωB97M(2)": -20.9}, "spread_across_methods_in_powers_of_ten": 3.7, "in_ωB97M-V": {"set_by": "the products' parting", "ΔH_kJ_per_mol": 381, "log10_of_the_prefactor_of_exp(−ΔH/RT)_per_s": 20.0}}, "300 °C": {"log10_of_the_rate_per_s": {"ωB97M-V": -14.7, "PBE0-D3(BJ)": -13.2, "r²SCAN-D4": -11.7, "ωB97M(2)": -13.7}, "spread_across_methods_in_powers_of_ten": 3.0, "in_ωB97M-V": {"set_by": "the products' parting", "ΔH_kJ_per_mol": 380, "log10_of_the_prefactor_of_exp(−ΔH/RT)_per_s": 20.0}}, "400 °C": {"log10_of_the_rate_per_s": {"ωB97M-V": -9.4, "PBE0-D3(BJ)": -8.1, "r²SCAN-D4": -6.8, "ωB97M(2)": -8.6}, "spread_across_methods_in_powers_of_ten": 2.6, "in_ωB97M-V": {"set_by": "the products' parting", "ΔH_kJ_per_mol": 379, "log10_of_the_prefactor_of_exp(−ΔH/RT)_per_s": 20.0}}}, "species": [{"species": "Co(triaz)2", "name": "bis(1,3-diisopropyltriazenido)cobalt", "formula": "C12H28CoN6", "spin": "quartet", "⟨S²⟩_in_ωB97M-V": 3.759, "spins_tried": ["doublet", "quartet"], "electronic_energies_of_other_low_spins_over_this_one_kJ_per_mol": {"doublet": {"ωB97M-V": 23.8, "PBE0-D3(BJ)": 21.4, "r²SCAN-D4": -10.8, "ωB97M(2)": -30.4}}, "starts_relaxed": {"by the learned potential": 102, "by DFT, until clearly higher": 4}, "in_PBE0-D3(BJ)": {"bonds_to_the_centre": [{"ligand": "triaz", "count": 2, "binds": "by 2 of its 2 possible donor atoms", "distances_Å": {"Co–N": [2.014, 2.015]}, "sum_of_those_bonds'_orders": 0.73, "ligand's_intrinsic_charge_e": -0.56}], "angles_degrees": {"N–Co–N": [62, 136, 137, 138]}, "centre's_charge_e": {"intrinsic": 1.12, "Bader": 1.23}, "centre's_intrinsic_spin_population": 2.68, "dipole_moment_D": 0.01, "highest_filled_level_eV": -6.0, "orbital_gap_eV": 4.56, "zero_point_energy_kJ_per_mol": 1070.1, "entropy_at_298_K_J_per_mol_K": 719, "strongest_harmonic_infrared_bands_[cm⁻¹,km/mol]": [[1396, 1202], [1409, 162], [3044, 211], [3122, 253], [3132, 199]], "atoms_Å": "Co 0.000 0.000 0.000; C -1.470 -3.597 -0.361; C -0.025 -3.261 -0.695; C 0.927 -3.770 0.377; N 0.121 -1.829 -0.836; N 0.526 -1.392 -1.977; N 0.601 -0.108 -1.919; C 1.047 0.578 -3.111; C 2.344 1.319 -2.821; C -0.040 1.527 -3.591; H -1.766 -3.108 0.572; H -1.602 -4.673 -0.236; H -2.141 -3.254 -1.150; H 0.239 -3.711 -1.659; H 0.711 -3.287 1.333; H 1.962 -3.550 0.112; H 0.823 -4.849 0.509; H 1.228 -0.185 -3.876; H 2.192 2.047 -2.019; H 3.124 0.625 -2.506; H 2.692 1.856 -3.705; H -0.955 0.982 -3.825; H 0.280 2.067 -4.484; H -0.271 2.262 -2.815; C 2.848 1.904 1.882; C 1.769 1.108 2.600; C 2.310 -0.212 3.128; N 0.667 0.855 1.698; N -0.477 1.349 2.018; N -1.329 1.030 1.108; C -2.690 1.484 1.292; C -3.614 0.286 1.447; C -3.101 2.355 0.115; H 3.696 2.095 2.542; H 2.457 2.861 1.534; H 3.211 1.349 1.013; H 1.376 1.700 3.434; H 2.654 -0.837 2.300; H 3.152 -0.046 3.802; H 1.536 -0.760 3.668; H -2.711 2.080 2.211; H -3.562 -0.349 0.559; H -4.650 0.607 1.575; H -3.328 -0.315 2.311; H -2.450 3.227 0.032; H -4.131 2.700 0.226; H -3.031 1.789 -0.817"}}, {"species": "Co(triaz)", "name": "(1,3-diisopropyltriazenido)cobalt", "formula": "C6H14CoN3", "spin": "triplet", "⟨S²⟩_in_ωB97M-V": 2.071, "spins_tried": ["singlet", "triplet", "quintet"], "electronic_energies_of_other_low_spins_over_this_one_kJ_per_mol": {"quintet": {"ωB97M-V": 40.6, "PBE0-D3(BJ)": 21.7, "r²SCAN-D4": 34.8, "ωB97M(2)": 51.2}, "broken-symmetry singlet (a mixture of spins, with ⟨S²⟩ = 0.94 in ωB97M-V)": {"ωB97M-V": 62.0, "PBE0-D3(BJ)": 58.2, "r²SCAN-D4": 58.4, "ωB97M(2)": 49.5}}, "starts_relaxed": {"by the learned potential": 82, "by DFT, until clearly higher": 8}, "in_PBE0-D3(BJ)": {"bonds_to_the_centre": [{"ligand": "triaz", "count": 1, "binds": "by 2 of its 2 possible donor atoms", "distances_Å": {"Co–N": [1.962, 1.992]}, "sum_of_those_bonds'_orders": 0.89, "ligand's_intrinsic_charge_e": -0.49}], "angles_degrees": {"N–Co–N": [64]}, "centre's_charge_e": {"intrinsic": 0.49, "Bader": 0.6}, "centre's_intrinsic_spin_population": 1.93, "dipole_moment_D": 1.82, "highest_filled_level_eV": -4.79, "orbital_gap_eV": 2.94, "zero_point_energy_kJ_per_mol": 534.5, "entropy_at_298_K_J_per_mol_K": 475, "strongest_harmonic_infrared_bands_[cm⁻¹,km/mol]": [[1388, 655], [1449, 109], [3041, 88], [3120, 81], [3133, 100]], "atoms_Å": "Co 0.000 0.000 0.000; C 1.486 -2.872 2.204; C 0.232 -2.994 1.352; C -1.024 -2.978 2.206; N 0.177 -1.915 0.388; N 0.365 -2.232 -0.850; N 0.326 -1.177 -1.573; C 0.490 -1.358 -3.000; C 1.679 -0.546 -3.486; C -0.788 -0.960 -3.723; H 1.537 -3.675 2.943; H 1.488 -1.918 2.737; H 2.381 -2.914 1.582; H 0.273 -3.932 0.787; H -1.001 -3.778 2.949; H -1.106 -2.025 2.737; H -1.915 -3.099 1.589; H 0.684 -2.422 -3.172; H 1.523 0.516 -3.279; H 1.817 -0.663 -4.563; H 2.595 -0.858 -2.982; H -0.680 -1.084 -4.802; H -1.629 -1.566 -3.385; H -1.024 0.089 -3.524"}}, {"species": "triaz", "name": "the neutral radical of the 1,3-diisopropyltriazenido ligand", "formula": "C6H14N3", "smiles": "CC(C)[N]N=NC(C)C", "spin": "doublet", "⟨S²⟩_in_ωB97M-V": 0.764}], "notes_on_the_results": {"doubts": ["The methods disagree on the spin of Co(triaz)2: the doublet is lower in r²SCAN-D4 and ωB97M(2). Every value is for the quartet."]}, "run_times": ["search over shapes, conformers and spins, with the learned potential OrbMol-v2, 3 runs (23 to 47 atoms): 96 to 1,373 s each on 4 vCPUs (AMD EPYC).", "PBE0-D3(BJ) relaxations and vibrations, in the DFT code (47 atoms): 6,717 s on 32 vCPUs (Intel Xeon).", "single points in four functionals, with PBE0's charges and bond orders, in the DFT code, 2 runs (47 atoms): 723 to 792 s each on 32 vCPUs (AMD EPYC).", "PBE0-D3(BJ) relaxations and vibrations, in the DFT code, 2 runs (23 to 24 atoms): 204 to 5,091 s each on 8 vCPUs (AMD EPYC).", "single points in four functionals, with PBE0's charges and bond orders, in the DFT code, 4 runs (23 to 24 atoms): 75 to 1,426 s each on 8 vCPUs (AMD EPYC).", "PBE0-D3(BJ) single points of the two unrelaxed fragments, in the DFT code (24 atoms): 53 s on 16 vCPUs (AMD EPYC)."]}